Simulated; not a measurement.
{"formula": "YAlS3", "space_group": "Pnma", "property": "spin–orbit splittings at the band edges", "method": {"name": "r²SCAN with spin–orbit coupling", "program": "dft", "known_error": "In our tests on 11 semiconductors with no atom heavier than tellurium, r²SCAN's split-off energies were typically 5% under the measured ones (in Carrier and Wei, arXiv:cond-mat/0403409), while its gaps are usually too narrow, and its spin splittings have had only one test against measurement (Sakano et al., arXiv:1205.3005)."}, "notes": ["The bands, and so the gap, were made self-consistent with spin–orbit coupling, with no atom moved.", "The crystal has an inversion, which with time reversal keeps every level twofold, so no band's spins are split.", "Coordinates of k are in the reciprocal axes of the conventional cell.", "The remaining notes are on the crystal's structure and ground state.", "The gap in r²SCAN is typically 20 to 30% too narrow, by our tests."], "caution": "The crystal's structure or ground state is in some doubt; see the notes after the results.", "values": {"r²SCAN_gap_without_the_coupling_eV": 2.69, "r²SCAN_gap_with_the_coupling_eV": 2.67, "valence_top_at": "Γ", "conduction_bottom_at": "near k = (0.25, 0, 0.31)", "valence_spin_splitting_meV": 0, "valence_spin_splitting_coefficient_α_eV_Å": 0, "conduction_spin_splitting_meV": 0, "conduction_spin_splitting_coefficient_α_eV_Å": 0}, "structure": {"cell": {"a": 6.794, "b": 9.048, "c": 6.255}, "sites": [["Y", "4c", 0.1012, 0.25, 0.4641], ["Al", "4a", 0, 0, 0], ["S", "4c", 0.4713, 0.25, 0.6239], ["S", "8d", 0.1841, 0.5578, 0.6836]], "relaxed_in": "r²SCAN", "starting_structure": "a calculated one from the Alexandria database"}, "ground_state": {"method": "r²SCAN", "program": "dft", "energy_above_hull_meV_per_atom": 46, "magnetic_order": "none"}, "notes_on_the_results": {"notes": ["Without the coupling, the valence edge at Γ has three levels within 293 meV. With it, the second pair of levels there lies 115 meV lower than the first, and the third 322 meV lower. The closest fit to one threefold level has a split-off energy of 114 meV. That doesn't count as a value, since unrelated levels can fit an energy so far under their spread by chance.", "Without the coupling, the conduction edge isn't a threefold level that lies clear of the other bands, so it gets no split-off energy.", "The remaining notes are on the crystal's structure and ground state.", "Another structure of this formula, one from Alexandria in space group Ama2, lies 8 meV per atom below the crystal."]}, "run_times": {"this_property": ["r²SCAN+SOC single point with band energies (20 atoms, 24 k-points, with a search for the band edges over many further k-points): 21 s on 16 vCPUs (AMD EPYC)."]}}